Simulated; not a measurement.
{"formula": "V5Ru6Pd", "space_group": "Immm", "property": "magnetic ground state among collinear orders", "method": {"name": "r²SCAN", "program": "dft", "known_error": "On metals of V to Ni other than oxides and halides in our tests, it told rightly whether a magnet has a net moment or is an antiferromagnet in 82 of 96, made strong magnets' net moments 14% too large on average, and gave moments to 13 of 22 that have no magnetic order. Its competing phases and elements may have used any of our builds. Put on one zero, their energies agreed within 0.13 meV per atom in nine of ten, but about one magnetic run in fifty ended in another state."}, "notes": ["The moments are spins alone, and a site's is that within a sphere whose radius is about 0.4 of its atom's shortest bond.", "A label such as V1 counts that element's sites, in the structure's order.", "The polarisation is averaged over about 0.1 eV.", "Moments that are too large can reverse the polarisation's sign, as they do in iron.", "In our tests r²SCAN made most magnetic metals' net moments too large, a few by over half. A weak moment can be several times too large, and even a large one may not be real."], "caution": "Some of these results are doubtful; see the notes after them.", "structure": {"cell": {"a": 4.174, "b": 6.287, "c": 12.404}, "sites": [["V", "2a", 0, 0, 0], ["V", "4i", 0, 0, 0.351], ["V", "4j", 0.5, 0, 0.1768], ["Ru", "4h", 0, 0.2784, 0.5], ["Ru", "8l", 0, 0.2315, 0.1715], ["Pd", "2d", 0.5, 0, 0.5]], "relaxed_in": "r²SCAN", "starting_structure": "a calculated one from the Alexandria database"}, "values": {"magnetic_order": "ferromagnetic", "kind_of_order_is_decided_in_this_method": true, "net_moment_μB_per_formula_unit": 1.58, "magnetisation_T": 0.11, "site_moments_μB": {"V1": 0.29, "V2": 0.62, "V3": 0.44, "Ru1": -0.19, "Ru2": -0.15, "Pd": -0.09}, "spin_polarisation_at_fermi_level_percent": 57, "list_of_orders": [{"order": "parallel spins", "energy_meV_per_magnetic_atom": 0}, {"order": "spins opposed in all of the V2–V2 pairs at 3.70 Å and all at 4.53 Å (0.5 μB on only 2/5 of the V)", "energy_meV_per_magnetic_atom": 10.7}, {"order": "spins opposed in none of the V2–V2 pairs at 3.70 Å and all at 4.53 Å (0.4 μB on only 2/5 of the V)", "energy_meV_per_magnetic_atom": 10.8}]}, "ground_state": {"method": "r²SCAN", "program": "dft", "energy_above_hull_meV_per_atom": 61}, "notes_on_the_results": {"notes": ["By their coarse meshes of k-points, the list's energies can be several meV off.", "This is the lowest state found from 23 collinear starts. The list's distances and energies, per magnetic atom, are from rougher runs with fewer k-points, on the structure relaxed from parallel spins. With the two compared states relaxed and with the full k-points, the best other state lies 6.5 meV per magnetic atom higher. The list leaves out further states, from +13.6 up. The atoms that count as magnetic here are 4/5 of the V."]}}